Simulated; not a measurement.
{"formula": "AgTeO4", "space_group": "P-1", "property": "electric field gradients and quadrupole couplings", "method": {"name": "r²SCAN", "program": "dft", "known_error": "In our tests on 74 crystals, none a known magnet or with a U, 83 quadrupole couplings lay typically 10% from the measured ones, but small ones can be far off, and in four salts with nearly degenerate d orbitals Fe's Mössbauer splittings were mostly 1.6 to 3 times too large."}, "notes": ["The gradients are for atoms at rest. Vzz is the tensor's principal value of largest size. A coupling is the size of eQVzz/h, for the isotope's tabulated quadrupole moment Q (Stone, IAEA, INDC(NDS)-0833, 2021). A site's number counts its element's sites in the structure's order.", "Spin–orbit coupling is left out, which can move the gradients at and beside Te. In our tests it moved some heavy elements' by next to nothing, and Bi's in Bi₂Se₃ by over half.", "The gradients are those of the magnetic state, whose order, uneven filling of the orbitals or slight distortion can give a site a gradient or an asymmetry that the structure's symmetry forbids. Where it makes a site's atoms differ, the largest is given. An NQR line leaves out the hyperfine field of that order, which would split it.", "The remaining notes are on the crystal's structure and ground state.", "r²SCAN can choose the wrong magnetic order, or give one to a crystal that really has none."], "caution": "Some of these results are doubtful; see the notes after them.", "values": {"sites": {"Ag": {"Vzz_1e21_V_per_m2": -5.98, "asymmetry": 0.35}, "Te1": {"Vzz_1e21_V_per_m2": -18.1, "asymmetry": 0.22}, "Te2": {"Vzz_1e21_V_per_m2": -23.2, "asymmetry": 0.37}, "O1": {"Vzz_1e21_V_per_m2": -15.8, "asymmetry": 0.24, "Vzz_axis": "at 89° to its shortest bond (to Te)", "isotope": "17O", "quadrupole_coupling_size_MHz": 9.76, "highest_NQR_line_MHz": 2.89}, "O2": {"Vzz_1e21_V_per_m2": 13.4, "asymmetry": 0.82, "Vzz_axis": "at 21° to its shortest bond (to Te)", "isotope": "17O", "quadrupole_coupling_size_MHz": 8.28, "highest_NQR_line_MHz": 2.25}, "O3": {"Vzz_1e21_V_per_m2": 13.2, "asymmetry": 0.73, "Vzz_axis": "towards a neighbouring Te", "isotope": "17O", "quadrupole_coupling_size_MHz": 8.15, "highest_NQR_line_MHz": 2.25}, "O4": {"Vzz_1e21_V_per_m2": 15.0, "asymmetry": 0.56, "Vzz_axis": "at 19° to its shortest bond (to Te)", "isotope": "17O", "quadrupole_coupling_size_MHz": 9.31, "highest_NQR_line_MHz": 2.65}}}, "structure": {"cell": {"a": 5.005, "b": 5.379, "c": 6.184, "alpha": 94.58, "beta": 107.43, "gamma": 90.34}, "sites": [["Ag", "2i", 0.2034, 0.7443, 0.4882], ["Te", "1a", 0, 0, 0], ["Te", "1e", 0.5, 0.5, 0], ["O", "2i", 0.0179, 0.045, 0.3102], ["O", "2i", 0.2154, 0.7048, 0.0906], ["O", "2i", 0.2832, 0.4485, 0.6929], ["O", "2i", 0.3468, 0.2023, 0.0831]], "relaxed_in": "r²SCAN", "starting_structure": "a calculated one from the Alexandria database"}, "ground_state": {"method": "r²SCAN", "program": "dft", "energy_above_hull_meV_per_atom": 72, "magnetic_order": "antiferromagnetic"}, "notes_on_the_results": {"notes": ["By Löwdin's projections, O1's p orbital along the axis of Vzz holds 1.91 electrons, and the two across it 1.54 each on average; O2's p orbital along the axis of Vzz holds 1.46 electrons, and the two across it 1.81 each on average; O4's p orbital along the axis of Vzz holds 1.44 electrons, and the two across it 1.83 each on average. These counts move charge from anions to cations, so they compare only between sites with like neighbours, and to about 0.03 electron. In our tests such counts followed large changes of a gradient, but not always those of about 10%.", "Where the asymmetry is near 1, Vzz's sign and axis say little.", "The remaining notes are on the crystal's structure and ground state.", "The crystal's relaxation began in space group C2/c with 12 atoms in the primitive cell, and didn't keep that symmetry.", "The crystal lies 72 meV per atom above another structure of this formula, one built by analogy with a form of AgNpO₄, in space group P2_1/c.", "In r²SCAN, a gap as narrow as this crystal's is often half the real one, or less."]}, "run_times": {"this_property": ["r²SCAN single point with electric field gradients (24 atoms, 144 k-points, spin-polarised): 4.7 min on 16 vCPUs (Intel Xeon).", "r²SCAN single point (24 atoms, 144 k-points, spin-polarised): 5.0 min on 16 vCPUs (Intel Xeon).", "Together these used 2.6 vCPU-hours."]}}